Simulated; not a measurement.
{"formula": "Rb3AcSb2O6", "space_group": "P-3m1", "property": "orbital make-up of the electronic states", "method": {"name": "r²SCAN, with Löwdin's projections of the states", "program": "our DFT code", "known_error": "In our tests on 61 crystals, our DFT code and VASP agreed within 0.05 eV on a centre and 1 point on a share nine times in ten, but another choice of orbitals often changes a share by 10 to 60% of itself, and typically moves a centre by 0.1 eV, or by 0.3 for an early metal's d and 0.7 for a metal's p."}, "notes": ["Our DFT code projects the states on free atoms' orbitals, made orthogonal by Löwdin's method, and our own script averages over energy, so counts and shares are approximate.", "A shell's centre is the mean energy of the middle 80% of its filled states, over all its element's atoms, and its marks are the means around their 10% and 90% points. Its count includes its share of the bonds, so a formally empty shell has one too.", "What a shell has below the lowest energy that is counted, as in the 2s bands of N, O and F, is left out, so its count can be short.", "Energies are from the valence-band top, and states are counted down to −12 eV, or −17 for Rb 4p and Sb 5s. A shell may have gaps between its marks, so its centre is a mean and needn't be a level. Weight in a distant band can pull a mark far out, and the centre too.", "The shares of the highest filled and the lowest empty state are means over any states that are degenerate with them. Those within 0.3 eV can differ, since a flatter band nearby can outweigh that state.", "The rest of the states lies in shells that aren't named, such as most elements' outer s, or in no orbital, as between the atoms. At the lowest empty state it is so large that the named shells are a poor description. Most metals' empty p shells aren't projected on, so their neighbours' counts and shares take in part of that weight.", "The d shell of Ac is wide enough to take in part of the neighbours' states, so its weight in the filled states can be too high.", "The f shell of Ac is empty in the free atom, so its count is mixed in from other states, and its weight in the filled states depends much on the projection.", "These states are calculated without spin–orbit coupling, which would split Rb 4p and Sb 5p.", "The remaining notes are on the crystal's structure and ground state.", "The gap in r²SCAN is typically 20 to 30% too narrow, by our tests."], "structure": {"cell": {"a": 6.374, "c": 7.58}, "sites": [["Rb", "1a", 0, 0, 0], ["Rb", "2d", "1/3", "2/3", 0.3486], ["Ac", "1b", 0, 0, 0.5], ["Sb", "2d", "1/3", "2/3", 0.8195], ["O", "6i", 0.18, 0.82, 0.6954]], "relaxed_in": "r²SCAN", "starting_structure": "a calculated one from the Alexandria database"}, "values": {"filled_shells": {"Rb 4p": {"electrons_per_atom": 5.9, "centre_eV": -9.9, "lower_mark_eV": -10.0, "upper_mark_eV": -9.8}, "Ac 6d": {"electrons_per_atom": 1.3, "centre_eV": -2.48, "lower_mark_eV": -6.8, "upper_mark_eV": -0.9}, "Ac 5f": {"electrons_per_atom": 0.6, "centre_eV": -1.81, "lower_mark_eV": -5.6, "upper_mark_eV": -0.6}, "Sb 5s": {"electrons_per_atom": 1.3, "centre_eV": -6.17, "lower_mark_eV": -7.8, "upper_mark_eV": -0.4}, "Sb 5p": {"electrons_per_atom": 1.8, "centre_eV": -2.76, "lower_mark_eV": -4.0, "upper_mark_eV": -0.3}, "O 2p": {"electrons_per_atom": 5.0, "centre_eV": -1.83, "lower_mark_eV": -4.1, "upper_mark_eV": -0.7}}, "shares_within_0.3_eV_of_the_valence_band_top_percent": {"O 2p": 58, "Sb 5p": 18, "Sb 5s": 12, "Ac 5f": 2, "Ac 6d": 1, "the rest": 8}, "shares_within_0.3_eV_of_the_conduction_band_bottom_percent": {"Sb 5p": 42, "O 2p": 16, "Ac 6d": 2, "Ac 5f": 1, "Sb 5s": 1, "the rest": 38}, "shares_of_the_highest_filled_state_percent": {"O 2p": 51, "Sb 5p": 23, "Sb 5s": 16, "Ac 5f": 5, "the rest": 5}, "shares_of_the_lowest_empty_state_percent": {"Sb 5p": 40, "O 2p": 14, "Ac 6d": 1, "the rest": 44}}, "ground_state": {"method": "r²SCAN", "program": "our DFT code", "energy_above_hull_meV_per_atom": 0, "magnetic_order": "none"}, "notes_on_the_results": {"notes": ["The highest energy at which Rb 4p holds most of the states is −9.76 eV, and the next band begins 2.25 eV above that."]}, "run_times": {"this_property": ["Our DFT code, r²SCAN single point with density of states (12 atoms, 100 k-points, 800-point k-mesh for the density of states): 17 s on 16 vCPUs (AMD EPYC)."]}}